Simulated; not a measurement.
{"formula": "Si3N4", "space_group": "Fd-3m", "property": "relaxed structure and ground state", "method": {"name": "PBEsol", "program": "VASP 6.6.1", "in_general": "The crystal is relaxed with density functional theory in VASP, a plane-wave PAW code, using PBEsol, a GGA functional, with spin. DFT starts from a learned potential's guess (PET-MAD or PET-OMat) where that lies near the starting structure, and from the starting structure too where the guess goes far. A few collinear magnetic orders are tried wherever a moment survives, and the relaxation keeps the starting symmetry unless such an order lowers it. All this is at 0 K, for perfectly ordered crystals, without zero-point energy, spin–orbit coupling, a Hubbard U or long-range dispersion forces. VASP gives the energies, forces and stresses, and our own optimiser moves the atoms and the cell, with the stress corrected for the finite cutoff."}, "values": {"volume_Å3_per_atom": 8.31, "density_g_per_cm3": 4.01, "formation_energy_eV_per_atom": -1.147, "band_gap_eV": 3.27, "least_direct_gap_eV": 3.3, "magnetic_order": "none"}, "structure": {"origin_choice": 2, "cell": {"a": 7.749}, "sites": [["Si", "8a", 0.125, 0.125, 0.125], ["Si", "16d", 0.5, 0.5, 0.5], ["N", "32e", 0.2575, 0.2575, 0.2575]], "relaxed_in": "PBEsol", "starting_structure": "a calculated one from the Open Quantum Materials Database", "before_relaxation": {"space_group": "Fd-3m", "origin_choice": 2, "cell": {"a": 7.747}, "sites": [["Si", "8a", 0.125, 0.125, 0.125], ["Si", "16d", 0.5, 0.5, 0.5], ["N", "32e", 0.2574, 0.2574, 0.2574]]}}, "notes_on_the_results": {"notes": ["Relaxed Si₃N₄: space group Fd-3m, 14 atoms in the primitive cell, 8.31 Å³ per atom, 4.01 g/cm³", "Neighbours: Si1 has 4 N at 1.78 Å [SiN₄ tetrahedron]. Si2 has 6 N at 1.88 Å [SiN₆ octahedron, angles 86 to 94°]. N has 4 Si (1 at 1.78 and 3 at 1.88 Å). The shortest Si–Si distance is 2.74 Å.", "Formation energy: −1.147 eV per atom, from Si (space group Fd-3m) and N₂ molecules.", "Magnetism: no moments survive from a start with parallel spins.", "Band gap (PBEsol): 3.27 eV, indirect, from a point near k = (0.33, 0.33, 0) to Γ. The least direct gap is 3.30 eV, at Γ. Here k is in the reciprocal axes of the conventional cell."]}, "run_times": {"this_calculation": ["VASP, PBEsol single point, 2 runs (14 atoms): 14 s (4×4×4 k-mesh, spin-polarised, light settings) and 21 s (6×6×6 k-mesh) on 16 vCPUs.", "The learned potential PET-OMat, finite-difference Hessian to precondition DFT's relaxation (14 atoms): 11 s on 4 vCPUs (AMD EPYC).", "VASP, PBEsol relaxation (14 atoms, 4×4×4 k-mesh, 3 steps): 20 s on 16 vCPUs (Intel Xeon).", "VASP, PBEsol single point with band energies (14 atoms, 5×5×5 k-mesh, bands at 44 k-points): 33 s on 16 vCPUs (AMD EPYC).", "Together these used 24 vCPU-minutes."]}}